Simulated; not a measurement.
{"formula": "Ca2PdSi3", "space_group": "Fmmm", "property": "plasma frequency and Fermi velocity", "method": {"name": "r²SCAN", "program": "The DFT code and BoltzTraP2 26.3.1", "known_error": "In our tests on 28 metals, its plasma frequencies missed the measured ones by 13% in the median and were mostly too high, most of all in the magnets Fe and FeSn, at 1.7 and 2.6 times the measured."}, "notes": ["BoltzTraP2 interpolated the bands from 381 irreducible k-points. The sums over the Fermi surface are at 300 K, without spin–orbit coupling. The plasma frequency is Drude's, unscreened. All electrons are taken to have one mean free path λ, which isn't calculated. Correlations that make electrons heavier are left out."], "structure": {"cell": {"a": 8.188, "b": 8.584, "c": 14.185}, "sites": [["Ca", "8f", 0.25, 0.25, 0.25], ["Ca", "8h", 0, 0.2461, 0], ["Pd", "8i", 0, 0, 0.1672], ["Si", "8i", 0, 0, 0.3345], ["Si", "16n", 0.2484, 0, 0.4171]], "relaxed_in": "r²SCAN", "starting_structure": "a calculated one from the Open Quantum Materials Database"}, "values": {"plasma_frequency_eV": 3.21, "rms_fermi_velocity_1e5_m_per_s": 4.95, "resistivity_times_mean_free_path_1e-16_ohm_m2": 24.8, "lowest_plasma_frequency_eV": 2.17, "highest_plasma_frequency_eV": 3.81, "resistivity_times_mean_free_path_along_best_axis_1e-16_ohm_m2": 18.0, "resistivity_times_mean_free_path_along_worst_axis_1e-16_ohm_m2": 48.5}, "ground_state": {"method": "r²SCAN", "program": "dft", "energy_above_hull_meV_per_atom": 13, "magnetic_order": "none"}, "notes_on_the_results": {"notes": ["The plasma frequency is 3.81 eV along c, 3.43 along a and 2.17 along b, with a root mean square of 3.21. On their own k-mesh, these sums have 0.33 states per eV and atom at the Fermi level.", "The resistivity times λ is 18.0 × 10⁻¹⁶ Ω m² along c, 22.4 along a and 48.5 along b, with a harmonic mean of 24.8.", "The remaining notes are on the crystal's structure and ground state.", "The crystal lies 13 meV per atom above another structure of this formula, one built by analogy with a form of Ca₂PdGe₃, in space group P6/mmm."]}, "run_times": {"this_property": ["r²SCAN single point with band energies, 5 runs (12 atoms, 192 k-points): from 9 s (bands at 62 k-points) to 26 s (bands at 381 k-points) on 16 vCPUs (AMD EPYC), summing to 98 s.", "BoltzTraP2, band interpolation and Boltzmann transport, 3 runs (12 atoms): from 4 s (5 bands, 62 irreducible k-points) to 5 s (6 bands, 152 irreducible k-points) on 4 vCPUs (AMD EPYC), summing to 13 s.", "Together these used 27 vCPU-minutes."]}}